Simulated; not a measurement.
{"formula": "Sr2Cu2TeO6Br2", "space_group": "P2_1/c", "property": "band gap and magnetic moments under pressure", "method": {"name": "r²SCAN, from cells of slightly less and more volume with the shape and atoms relaxed, at 0 K", "program": "dft", "known_error": "In our tests of r²SCAN on nine mostly stiff crystals without moments, the gap's dE/d ln V was on average 1.0 eV from the measured one and its dE/dP 7 meV per GPa, though a soft crystal's error per GPa can be many times that, and those tests say nothing of a magnet's slopes."}, "notes": ["The slopes leave out spin–orbit coupling, which can change them.", "The remaining notes are on the crystal's structure and ground state.", "r²SCAN can choose the wrong magnetic order, or give one to a crystal that really has none."], "caution": "Some of these results are doubtful; see the notes after them.", "structure": {"cell": {"a": 9.493, "b": 5.204, "c": 9.384, "beta": 95.14}, "sites": [["Sr", "4e", 0.2758, 0.1025, 0.6829], ["Cu", "4e", 0.0801, 0.5174, 0.8648], ["Te", "2a", 0, 0, 0], ["Br", "4e", 0.3885, 0.6122, 0.8367], ["O", "4e", 0.033, 0.164, 0.187], ["O", "4e", 0.1169, 0.7045, 0.0452], ["O", "4e", 0.1614, 0.1903, 0.9422]], "relaxed_in": "r²SCAN", "starting_structure": "a measured one from the Crystallography Open Database"}, "values": {"gap_slope_with_pressure_meV_per_GPa": -7.2, "gap_slope_with_log_volume_eV": 0.37, "least_direct_gap_slope_with_log_volume_eV": 0.39, "log_moment_slope_with_log_volume": 0.2, "hydrostatic_bulk_modulus_GPa": 50.4}, "ground_state": {"method": "r²SCAN", "program": "dft", "energy_above_hull_meV_per_atom": 0, "band_gap_eV": 1.53, "band_gap_with_spin_orbit_eV": 1.52, "magnetic_order": "antiferromagnetic"}, "notes_on_the_results": {"notes": ["With 2% less and more volume (steps of 0.02 in ln V), and the shape and atoms relaxed, in the same magnetic order, the pressure changes by +1.08 and −0.94 GPa, which is a bulk modulus of 50.4 GPa. Each 1% of volume changes a by 0.64%, b by 0.08% and c by 0.28%, and the angles too.", "The r²SCAN gap changes by −9 meV when squeezed and by +6 meV when stretched, so dE/d ln V is 0.37 eV and dE/dP is −7.2 meV per GPa.", "The least direct gap changes by −9 meV when squeezed and by +7 meV when stretched, so its dE/d ln V is 0.39 eV and its dE/dP is −7.7 meV per GPa.", "The integral of the spin density's size, which is 0.15 μB per atom, changes by −0.42% when squeezed and by +0.38% when stretched, so d ln m/d ln V is 0.20.", "A slope of under 1 eV in the volume is within the method's error, so even its sign is unsure.", "The remaining notes are on the crystal's structure and ground state.", "Without a U, the gap in r²SCAN of a compound with moments on an open d shell can be several times too narrow."]}, "run_times": {"this_property": ["r²SCAN relaxation in a fixed cell, 9 runs (26 atoms, 80 k-points, spin-polarised): from 61 s (2 steps) to 2.3 min (6 steps) on 16 vCPUs (AMD EPYC), summing to 13 min.", "r²SCAN single point with band energies, 3 runs (26 atoms, 80 k-points, spin-polarised): from 75 s (bands at 42 k-points) to 1.9 min (bands at 38 k-points) on 16 vCPUs, summing to 4.5 min.", "Together these used 4.7 vCPU-hours."]}}